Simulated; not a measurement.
{"formula": "IrCuGa2", "space_group": "Cmme", "property": "relaxed structure and formation energy", "method": {"name": "r²SCAN", "program": "our DFT code", "known_error": "On alloys and other crystals with few anions or none in our tests, it missed measured formation enthalpies by 0.05 eV per atom and volumes by 1.5% on average. Its competing phases and elements may have used any of our builds. Put on one zero, their energies agreed within 0.13 meV per atom in nine of ten, but about one magnetic run in fifty ended in another state."}, "notes": ["A learned potential took the relaxation's first steps, and DFT finished it. No distortion of lower symmetry was looked for, except any that an order of spins or orbitals brings, so the crystal may be unstable against one.", "The values with spin–orbit coupling rest on a further run, with no atom moved. All the others leave it out. In our tests on six compounds, our DFT code and VASP differed by 0.01 eV per atom on average in the coupling's effect on the formation energy.", "The hull is built from a list of measured and predicted phases of these elements, in the same method. Most of those were relaxed by a learned potential and then loosely by DFT, which in a few left the potential's cell as it was.", "In our tests the cohesive energies of 22 transition metals missed by 0.4 eV per atom on average, and a compound carries its elements' errors in proportion.", "The states at the Fermi level are averaged over about 0.1 eV.", "A label such as Ga1 counts that element's sites, in the structure's order.", "The formation energy is relative to fcc Ir, fcc Cu and α-Ga.", "Our list of phases has no other structure of this formula, so none was compared."], "structure": {"cell": {"a": 5.078, "b": 8.148, "c": 5.248}, "sites": [["Ir", "4g", 0, 0.25, 0.314], ["Cu", "4a", 0.25, 0, 0], ["Ga", "4b", 0.25, 0, 0.5], ["Ga", "4g", 0, 0.25, 0.8292]], "relaxed_in": "r²SCAN", "before_relaxation": {"source": "a calculated one, made by putting other elements into a structure from the Materials Project or the Crystallography Open Database and relaxing it with the learned potential PET-OMat", "space_group": "Cmme", "cell": {"a": 5.146, "b": 8.226, "c": 5.304}, "sites": [["Ir", "4g", 0, 0.25, 0.3119], ["Cu", "4a", 0.25, 0, 0], ["Ga", "4b", 0.25, 0, 0.5], ["Ga", "4g", 0, 0.25, 0.8282]]}}, "values": {"formation_energy_eV_per_atom": -0.368, "energy_above_hull_meV_per_atom": 12, "cohesive_energy_eV_per_atom": 4.54, "band_gap_eV": 0.0, "states_at_fermi_level_per_eV_per_atom": 0.1, "unenhanced_sommerfeld_coefficient_mJ_per_K2_per_mol_of_atoms": 0.24, "density_g_per_cm3": 12.09, "volume_Å3_per_atom": 13.57, "magnetic_order": "none", "formation_energy_with_spin_orbit_eV_per_atom": -0.353, "band_gap_with_spin_orbit_eV": 0.0, "states_at_fermi_level_with_spin_orbit_per_eV_per_atom": 0.1, "dimensions_of_bonding": 3, "is_polar": false, "nearest_neighbours_Å": {"Cu–Cu": 2.54, "Ga–Ga": 2.54, "Ir–Ga": 2.54}, "neighbours": {"Ir": "8 Ga at 2.54 to 2.70 Å and 4 Cu at 2.91 Å", "Cu": "2 Cu at 2.54 Å, 6 Ga (4 at 2.56 and 2 at 2.62 Å) and 4 Ir at 2.91 Å [distorted cuboctahedron]", "Ga1": "6 Ga (2 at 2.54 and 4 at 2.96 Å), 4 Ir at 2.59 Å and 2 Cu at 2.62 Å [distorted cuboctahedron]", "Ga2": "4 Ir (1 at 2.54, 2 at 2.65 and 1 at 2.70 Å), 4 Cu at 2.56 Å and 4 Ga at 2.96 Å"}, "shortest_distances_of_other_pairs_Å": {"Ir–Ir": 3.2}, "lowest_mixture_of_other_formulas": [{"formula": "Ir3Ga5", "space_group": "P-4n2", "share_of_atoms": 0.667, "formation_energy_eV_per_atom": -0.517, "structure_is_from": "the Materials Project"}, {"formula": "Cu3Ga", "space_group": "P6_3/mmc", "share_of_atoms": 0.333, "formation_energy_eV_per_atom": -0.105, "structure_is_from": "the Materials Project"}], "energy_above_that_mixture_meV_per_atom": 12}, "notes_on_the_results": {"notes": ["The relaxed crystal is itself among the listed phases, one built by analogy with a form of IrCuAl₂.", "No lower state came from starting with parallel spins.", "It has no gap, as the valence and conduction bands overlap, by at least 0.63 eV.", "With spin–orbit coupling it has no gap, as the valence and conduction bands overlap by at least 0.59 eV. Without it there is none, as they overlap by at least 0.63 eV. The two overlaps come from different k-points, so a change in them needn't all be the coupling's."]}, "run_times": {"relaxation_and_ground_state": ["The learned potential PET-MAD, first guess at the structure, which DFT may not use (8 atoms): 11 s on 4 vCPUs (AMD EPYC).", "Our DFT code, r²SCAN single point, 5 runs (8 atoms): from 8 s (300 k-points, light settings) to 19 s (864 k-points) on 4 vCPUs (AMD EPYC), summing to 62 s.", "Our DFT code, r²SCAN relaxation, 2 runs (8 atoms): 9 s (384 k-points, 6 steps) and 10 s (864 k-points, 4 steps) on 16 vCPUs (AMD EPYC).", "Our DFT code, r²SCAN single point with band energies, 2 runs (8 atoms, 448 k-points): 9 s (bands at 332 k-points) and 14 s (bands at 1,055 k-points) on 16 vCPUs (AMD EPYC).", "Our DFT code, r²SCAN single point with band energies, 2 runs (8 atoms, 448 k-points): 12 s (bands at 15 k-points) and 13 s (bands at 32 k-points) on 4 vCPUs (AMD EPYC).", "Our DFT code, r²SCAN single point with density of states (8 atoms, 180 k-points, 1,440-point k-mesh for the density of states): 17 s on 4 vCPUs (AMD EPYC).", "Our DFT code, r²SCAN+SOC single point with density of states (8 atoms, 180 k-points, 1,440-point k-mesh for the density of states): 22 s on 16 vCPUs (AMD EPYC).", "Our DFT code, r²SCAN+SOC single point with band energies (8 atoms, 180 k-points, bands at 13 k-points): 11 s on 16 vCPUs (AMD EPYC).", "Together these used 28 vCPU-minutes."]}}